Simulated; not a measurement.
{"formula": "VFe2Pd5", "space_group": "Pbam", "property": "orbital make-up of the electronic states", "method": {"name": "r²SCAN, with Löwdin's projections of the states", "program": "our DFT code", "known_error": "In our tests on 61 crystals, our DFT code and VASP agreed within 0.05 eV on a centre and 1 point on a share nine times in ten, but another choice of orbitals often changes a share by 10 to 60% of itself, and typically moves a centre by 0.1 eV, or by 0.3 for an early metal's d and 0.7 for a metal's p."}, "notes": ["Our DFT code projects the states on free atoms' orbitals, made orthogonal by Löwdin's method, and our own script averages over energy, so counts and shares are approximate.", "A shell's centre is the mean energy of the middle 80% of its filled states, over all its element's atoms, and its marks are the means around their 10% and 90% points. Its count includes its share of the bonds, so a formally empty shell has one too.", "Energies are from the Fermi level, and states are counted down to −12 eV, or −17 for V 3d. A shell may have gaps between its marks, so its centre is a mean and needn't be a level. Weight in a distant band can pull a mark far out, and the centre too.", "Densities of states are of both spins, and are converged to about 5%, except beside narrow peaks and in dips. Those at the Fermi level are averaged over about 0.1 eV, so beside a steep edge they take in its tail.", "The rest of the states lies in shells that aren't named, such as most elements' outer s, or in no orbital, as between the atoms. Most metals' empty p shells aren't projected on, so their neighbours' counts and shares take in part of that weight.", "The remaining notes are on the crystal's structure and ground state.", "r²SCAN puts the magnetic metals Cr, Fe and Co too low in energy beside many of their compounds, so one that has been made can seem unstable, most of all where that element is among its competing phases.", "r²SCAN can give a metal moments that are too large, or that the real one lacks, and can choose the wrong order."], "structure": {"cell": {"a": 5.435, "b": 10.874, "c": 3.851}, "sites": [["V", "2a", 0, 0, 0], ["Fe", "4h", 0.2438, 0.3739, 0.5], ["Pd", "2c", 0, 0.5, 0], ["Pd", "4g", 0.0121, 0.7548, 0], ["Pd", "4h", 0.2397, 0.1196, 0.5]], "relaxed_in": "r²SCAN", "starting_structure": "a calculated one from the Alexandria database"}, "values": {"filled_shells": {"V 3d": {"electrons_per_atom": 3.8, "centre_eV": -1.99, "lower_mark_eV": -4.8, "upper_mark_eV": -0.4}, "Fe 3d": {"electrons_per_atom": 6.4, "centre_eV": -3.79, "lower_mark_eV": -5.4, "upper_mark_eV": -1.1}, "Pd 4d": {"electrons_per_atom": 9.3, "centre_eV": -3.36, "lower_mark_eV": -5.3, "upper_mark_eV": -1.4}}, "states_at_the_fermi_level_per_eV_per_atom": 0.66, "mean_states_per_eV_per_atom_in_ranges_from_the_fermi_level": {"−1.5 to 0 eV": 0.81, "−0.3 to 0 eV": 0.56, "0 to 0.3 eV": 0.68, "0 to 1.5 eV": 1.0}, "shares_at_the_fermi_level_percent": {"Pd 4d": 34, "Fe 3d": 30, "V 3d": 19, "the rest": 17}, "states_at_the_fermi_level_per_eV_per_atom_of_its_element": {"V 3d": 0.99, "Fe 3d": 0.79, "Pd 4d": 0.36}}, "ground_state": {"method": "r²SCAN", "program": "our DFT code", "energy_above_hull_meV_per_atom": 21, "magnetic_order": "ferrimagnetic"}, "notes_on_the_results": {"notes": ["Within 1.5 eV of the Fermi level the density of states, per eV and atom and averaged over about 0.1 eV, is highest (1.35) at the lower end of that range. Within 1.5 eV of the Fermi level it is lowest (0.52) at −0.30 eV."]}, "run_times": {"this_property": ["Our DFT code, r²SCAN single point with density of states (16 atoms, 252 k-points, 1,224-point k-mesh for the density of states, spin-polarised): 2.6 min on 16 vCPUs (Intel Xeon)."]}}